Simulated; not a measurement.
{"formula": "Ba2Pt2Sn", "space_group": "C2/c", "property": "orbital make-up of the electronic states", "method": {"name": "r²SCAN, with Löwdin's projections of the states", "program": "our DFT code", "known_error": "In our tests on 61 crystals, our DFT code and VASP agreed within 0.05 eV on a centre and 1 point on a share nine times in ten, but another choice of orbitals often changes a share by 10 to 60% of itself, and typically moves a centre by 0.1 eV, or by 0.3 for an early metal's d and 0.7 for a metal's p."}, "notes": ["Our DFT code projects the states on free atoms' orbitals, made orthogonal by Löwdin's method, and our own script averages over energy, so counts and shares are approximate.", "A shell's centre is the mean energy of the middle 80% of its filled states, over all its element's atoms, and its marks are the means around their 10% and 90% points. Its count includes its share of the bonds, so a formally empty shell has one too.", "Energies are from the Fermi level, and states are counted down to −12 eV, or −17 for Ba 5p, Sn 5s and Sn 5p. A shell may have gaps between its marks, so its centre is a mean and needn't be a level. Weight in a distant band can pull a mark far out, and the centre too.", "Densities of states are of both spins, and are converged to about 5%, except beside narrow peaks and in dips. Those at the Fermi level are averaged over about 0.1 eV, so beside a steep edge they take in its tail.", "The rest of the states lies in shells that aren't named, such as most elements' outer s, or in no orbital, as between the atoms. Most metals' empty p shells aren't projected on, so their neighbours' counts and shares take in part of that weight.", "The empty d shell of Ba is projected on for the shares, and not for the counts.", "The d shell of Ba is wide enough to take in part of the neighbours' states, so its weight at the Fermi level can be too high.", "These states are calculated without spin–orbit coupling, which would split Ba 5p, Pt 5d and Sn 5p."], "values": {"filled_shells": {"Ba 5p": {"electrons_per_atom": 6.0, "centre_eV": -13.86, "lower_mark_eV": -14.3, "upper_mark_eV": -13.2}, "Pt 5d": {"electrons_per_atom": 9.3, "centre_eV": -3.05, "lower_mark_eV": -4.1, "upper_mark_eV": -1.9}, "Sn 5s": {"electrons_per_atom": 1.7, "centre_eV": -7.45, "lower_mark_eV": -8.4, "upper_mark_eV": -2.3}, "Sn 5p": {"electrons_per_atom": 3.3, "centre_eV": -2.61, "lower_mark_eV": -5.6, "upper_mark_eV": -0.4}}, "states_at_the_fermi_level_per_eV_per_atom": 0.63, "mean_states_per_eV_per_atom_in_ranges_from_the_fermi_level": {"−1.5 to 0 eV": 0.43, "−0.3 to 0 eV": 0.52, "0 to 0.3 eV": 0.57, "0 to 1.5 eV": 0.65}, "shares_at_the_fermi_level_percent": {"Ba 5d": 34, "Sn 5p": 26, "Pt 5d": 25, "Sn 5s": 1, "the rest": 14}, "states_at_the_fermi_level_per_eV_per_atom_of_its_element": {"Ba 5d": 0.53, "Pt 5d": 0.4, "Sn 5s": 0.042, "Sn 5p": 0.82}}, "structure": {"cell": {"a": 10.488, "b": 6.276, "c": 8.579, "beta": 102.95}, "sites": [["Ba", "8f", 0.1467, 0.1385, 0.1443], ["Pt", "8f", 0.1363, 0.3668, 0.4947], ["Sn", "4e", 0, 0.6207, 0.25]], "relaxed_in": "r²SCAN", "starting_structure": "a calculated one from the Alexandria database"}, "ground_state": {"method": "r²SCAN", "program": "our DFT code", "energy_above_hull_meV_per_atom": 49, "magnetic_order": "none"}, "notes_on_the_results": {"notes": ["Within 1.5 eV of the Fermi level the density of states, per eV and atom and averaged over about 0.1 eV, is highest (0.97) at +1.45 eV. Within 1.5 eV of the Fermi level it is lowest (0.17) at −0.50 eV."]}, "run_times": {"this_property": ["Our DFT code, r²SCAN single point with density of states, 2 runs (10 atoms, 245 k-points, 1,152-point k-mesh for the density of states): 48 to 50 s each on 16 vCPUs (AMD EPYC).", "Of these, the runs added for the analysis of the shells (methods run: r²SCAN) used 13 vCPU-minutes.", "Of these, the runs added for the analysis of the Fermi level (methods run: r²SCAN) used 13 vCPU-minutes.", "A calculation may also rest on runs that weren't added for it."]}}